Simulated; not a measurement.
{"formula": "NdSm3Cu2O8", "space_group": "P4mm", "property": "relaxed structure and formation energy", "method": {"name": "r²SCAN", "program": "our DFT code", "known_error": "On compounds of trivalent lanthanides with 4f in the core in our tests, it missed measured volumes by 1.5% and five formation enthalpies by 0.1 eV per atom on average. Its competing phases and elements may have used any of our builds. Put on one zero, their energies agreed within 0.13 meV per atom in nine of ten, but about one magnetic run in fifty ended in another state."}, "notes": ["A learned potential took the relaxation's first steps, and DFT finished it. No distortion of lower symmetry was looked for, except any that an order of spins or orbitals brings, so the crystal may be unstable against one.", "The hull is built from a list of measured and predicted phases of these elements, in the same method. Most of those were relaxed by a learned potential and then loosely by DFT, which in a few left the potential's cell as it was.", "A label such as Sm1 counts that element's sites, in the structure's order.", "Our list of phases has no other structure of this formula, so none was compared.", "Nd and Sm are calculated as trivalent, with their 4f electrons held in the core, so those moments and levels are left out. Their PAW files are pslibrary's, regenerated with an added f projector that was set by agreement with VASP.", "Holding 4f in the core leaves false steps in formation energy from one lanthanide to the next. In our tests against measurement, and relative to La₂O₃, the sesquioxides in plain r²SCAN are bound too weakly by 0.4 eV for each Pr, 0.25 for Nd and 0.1 for Sm, and too strongly by up to 0.1 for Tb to Er and 0.2 for Tm. Gd's and Lu's, with 4f in the valence, are 0.15 and 0.2 too weak on that scale. The steps are smaller in alloys. The energy above the hull mostly cancels these steps. A frozen 4f shell overstates the lanthanides' contraction. In our r²SCAN tests against measured cells, insulators' volumes were typically 2% too large with Pr or Nd and 1 to 2% too small with Dy to Tm, against 0.5% too large with Y, La or Lu. Sm's empty 4f level may really lie below the conduction band, and narrow the gap.", "Its gap is called direct or indirect in the zone of the magnetic cell, which is twice as large as the crystal's primitive cell and folds its bands.", "r²SCAN can choose the wrong magnetic order, or give one to a crystal that really has none."], "caution": "Some of these results are doubtful; see the notes after them.", "values": {"formation_energy_eV_per_atom": -2.88, "energy_above_hull_meV_per_atom": 1, "band_gap_eV": 0.23, "gap_is_direct": false, "least_direct_gap_eV": 0.85, "density_g_per_cm3": 7.63, "volume_Å3_per_atom": 13.22, "magnetic_order_without_4f_moments": "antiferromagnetic", "kind_of_order_is_decided_in_this_method": true, "net_moment_without_4f_moments_μB_per_formula_unit": 0.0, "dimensions_of_bonding": 3, "is_polar": true, "nearest_neighbours_Å": {"Cu–O": 1.96, "Sm–O": 2.3, "Nd–O": 2.32}, "neighbours": {"Nd": "8 O (4 at 2.32 and 4 at 2.68 Å) [NdO₈ cube]", "Sm1, Sm2 and Sm3": "8 O (4 at 2.30 and 4 at 2.65 to 2.66 Å) [SmO₈ cube]", "Cu1 and Cu2": "4 O at 1.96 Å [CuO₄ square]", "O1": "2 Cu at 1.96 Å (180° apart), 2 Sm at 2.65 Å and 2 Nd at 2.68 Å", "O2": "4 Sm at 2.30 Å", "O3": "2 Cu at 1.96 Å (180° apart) and 4 Sm (2 at 2.65 and 2 at 2.66 Å)", "O4": "2 Sm at 2.30 Å and 2 Nd at 2.32 Å"}, "shortest_distances_of_other_pairs_Å": {"Sm–Cu": 3.29, "Nd–Cu": 3.33, "Sm–Sm": 3.59, "Nd–Sm": 3.63, "Nd–Nd": 3.92, "Cu–Cu": 3.92}, "lowest_mixture_of_other_formulas": [{"formula": "Sm2CuO4", "space_group": "I4/mmm", "share_of_atoms": 0.75, "formation_energy_eV_per_atom": -2.899, "structure_is_from": "the Materials Project"}, {"formula": "Nd2CuO4", "space_group": "I4/mmm", "share_of_atoms": 0.25, "formation_energy_eV_per_atom": -2.826, "structure_is_from": "the Materials Project"}], "energy_above_that_mixture_meV_per_atom": 1}, "structure": {"cell": {"a": 3.916, "c": 12.07}, "sites": [["Nd", "1a", 0, 0, 0], ["Sm", "1a", 0, 0, 0.3004], ["Sm", "1b", 0.5, 0.5, 0.4996], ["Sm", "1b", 0.5, 0.5, 0.7969], ["Cu", "1a", 0, 0, 0.6482], ["Cu", "1b", 0.5, 0.5, 0.1526], ["O", "2c", 0.5, 0, 0.152], ["O", "2c", 0.5, 0, 0.3999], ["O", "2c", 0.5, 0, 0.6481], ["O", "2c", 0.5, 0, 0.8963]], "relaxed_in": "r²SCAN", "before_relaxation": {"source": "a guess, made by putting other elements into another crystal's structure, and relaxing or resizing it with learned potentials", "space_group": "P4mm", "cell": {"a": 3.926, "c": 12.018}, "sites": [["Nd", "1a", 0, 0, 0], ["Sm", "1a", 0, 0, 0.3021], ["Sm", "1b", 0.5, 0.5, 0.4995], ["Sm", "1b", 0.5, 0.5, 0.7992], ["Cu", "1a", 0, 0, 0.6493], ["Cu", "1b", 0.5, 0.5, 0.153], ["O", "2c", 0.5, 0, 0.1528], ["O", "2c", 0.5, 0, 0.401], ["O", "2c", 0.5, 0, 0.6494], ["O", "2c", 0.5, 0, 0.8978]]}}, "notes_on_the_results": {"notes": ["Through its 8 O, Nd shares a face with 1 Sm, edges with 4 Nd, 4 Sm and 4 Cu, and corners with 4 Sm. Through its 8 O, Sm1 shares a face with 1 Nd, edges with 8 Sm and 4 Cu, and corners with 4 Nd. Through its 8 O, Sm2 shares a face with 1 Sm, edges with 8 Sm and 4 Cu, and corners with 4 Sm. Through its 8 O, Sm3 shares a face with 1 Sm, edges with 4 Nd, 4 Sm and 4 Cu, and corners with 4 Sm. Through its 4 O, Cu1 shares edges with 8 Sm, and corners with 4 Cu (Cu–O–Cu 180°). Through its 4 O, Cu2 shares edges with 4 Nd and 4 Sm, and corners with 4 Cu (Cu–O–Cu 180°).", "The formation energy is relative to double hcp Nd, rhombohedral Sm, fcc Cu and O₂ molecules.", "The relaxed crystal is itself among the listed phases, one built by analogy with a form of La₃NdCu₂O₈.", "Without a U, the gap in r²SCAN of a compound with moments on an open d shell can be several times too narrow."]}, "run_times": {"relaxation_and_ground_state": ["The learned potential PET-OMat, first guess at the structure, which DFT may not use (14 atoms): 15 s on 4 vCPUs (AMD EPYC).", "Our DFT code, r²SCAN single point, 6 runs (14 atoms): from 10 s (128 k-points, light settings) to 16 s (128 k-points, spin-polarised, light settings) on 4 vCPUs (AMD EPYC), summing to 80 s.", "Our DFT code, r²SCAN single point, 11 runs (spin-polarised): from 11 s (28 atoms, 64 k-points, light settings) to 23 s (28 atoms, 100 k-points) on 16 vCPUs (AMD EPYC), summing to 2.7 min.", "Our DFT code, r²SCAN relaxation, 4 runs (spin-polarised): from 12 s to 36 s (both of those: 14 atoms, 196 k-points, 6 steps) on 16 vCPUs, summing to 82 s.", "Our DFT code, r²SCAN single point with band energies, 3 runs (28 atoms, 100 k-points, spin-polarised): from 23 s (bands at 14 k-points) to 83 s (bands at 96 k-points) on 16 vCPUs, summing to 2.5 min.", "Together these used 1.8 vCPU-hours."]}}